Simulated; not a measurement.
{"formula": "Sc4NiGa12", "space_group": "Im-3m", "property": "plasma frequency and Fermi velocity", "method": {"name": "r²SCAN", "program": "The DFT code and BoltzTraP2 26.3.1", "known_error": "In our tests on 28 metals, its plasma frequencies missed the measured ones by 13% in the median and were mostly too high, most of all in the magnets Fe and FeSn, at 1.7 and 2.6 times the measured."}, "notes": ["BoltzTraP2 interpolated the bands from 1330 irreducible k-points. The sums over the Fermi surface are at 300 K, without spin–orbit coupling. The plasma frequency is Drude's, unscreened. All electrons are taken to have one mean free path λ, which isn't calculated. Correlations that make electrons heavier are left out."], "structure": {"cell": {"a": 8.252}, "sites": [["Sc", "8c", 0.25, 0.25, 0.25], ["Ni", "2a", 0, 0, 0], ["Ga", "12d", 0.25, 0, 0.5], ["Ga", "12e", 0.2861, 0, 0]], "relaxed_in": "r²SCAN", "starting_structure": "a calculated one from the Alexandria database"}, "values": {"plasma_frequency_eV": 3.28, "rms_fermi_velocity_1e5_m_per_s": 5.21, "resistivity_times_mean_free_path_1e-16_ohm_m2": 26.9}, "ground_state": {"method": "r²SCAN", "program": "dft", "energy_above_hull_meV_per_atom": 10, "magnetic_order": "none"}, "notes_on_the_results": {"notes": ["On their own k-mesh, these sums have 0.25 states per eV and atom at the Fermi level."]}, "run_times": {"this_property": ["r²SCAN single point with band energies (17 atoms, 6×6×6 k-mesh, bands at 20 k-points): 17 s on 4 vCPUs (AMD EPYC).", "r²SCAN single point with band energies, 10 runs (17 atoms, 6×6×6 k-mesh): from 8 s (bands at 35 k-points) to 74 s (bands at 1,330 k-points) on 16 vCPUs (AMD EPYC), summing to 5.4 min.", "BoltzTraP2, band interpolation and Boltzmann transport, 6 runs (17 atoms, 6 bands): from 5 s (35 irreducible k-points) to 31 s (1,330 irreducible k-points) on 4 vCPUs (AMD EPYC), summing to 72 s.", "Together these used 92 vCPU-minutes."]}}